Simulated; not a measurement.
{"formula": "CdMnGa4S8", "space_group": "P-4", "property": "band gap", "method": {"name": "HSE06, without phonons or spin–orbit coupling", "program": "dft", "known_error": "In our tests on eight chalcogenides of divalent manganese, HSE06 missed the measured gap by 0.3 eV on average, and was about 1 eV too narrow in the one oxide."}, "notes": ["Whether the gap is direct is judged in the zone of the magnetic cell, which is twice as large as the crystal's primitive cell and folds its bands.", "Excitations within a partly filled d shell can absorb light far below this gap.", "The remaining notes are on the crystal's structure and ground state.", "r²SCAN can choose the wrong magnetic order, or give one to a crystal that really has none."], "structure": {"cell": {"a": 5.527, "c": 10.248}, "sites": [["Cd", "1a", 0, 0, 0], ["Mn", "1d", 0.5, 0.5, 0.5], ["Ga", "1b", 0, 0, 0.5], ["Ga", "1c", 0.5, 0.5, 0], ["Ga", "2g", 0, 0.5, 0.2524], ["S", "4h", 0.2359, 0.2412, 0.3707], ["S", "4h", 0.2695, 0.2684, 0.863]], "relaxed_in": "r²SCAN", "starting_structure": "a calculated one, made by putting other elements into a structure from the Materials Project or the Crystallography Open Database and relaxing it with the learned potential PET-OMat"}, "values": {"band_gap_eV": 3.36, "gap_type": "direct", "least_direct_gap_eV": 3.36}, "ground_state": {"method": "r²SCAN", "program": "dft", "energy_above_hull_meV_per_atom": 1, "band_gap_eV": 2.52, "magnetic_order": "antiferromagnetic"}, "run_times": {"this_property": ["HSE06 single point with band energies (28 atoms, 10 k-points, bands at 6 k-points, spin-polarised): 3.2 min on 16 vCPUs (Intel Xeon)."]}}